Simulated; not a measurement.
{"formula": "BaCuScS3", "space_group": "Cmcm", "property": "surface energy and band edges", "of": {"face": "(1 0 0)", "termination": "BaCuScS3, with BaCuScS3 at 1.95 Å beneath it as cut"}, "method": {"name": "r²SCAN on a slab, with HSE06 for the band edges that are marked so", "program": "dft", "known_error": "In our tests on ten faces, ionisation energies were on average 0.4 eV off in HSE06 and 0.8 in r²SCAN, and up to 1.1 and 1.7 too low (MgO), and seven faces' affinities 0.3 and 0.4 eV off on average, and up to 0.9 and 1.2; the surface energy is untested."}, "notes": ["The cut breaks 9.1 Ba–S (3.12 to 3.24 Å), 6.1 Cu–Sc (3.16 Å), 6.1 Sc–S (2.64 Å) and 3.0 Cu–S (2.33 Å) bonds per nm², for the two new faces together.", "The Cu–Sc pairs were taken for bonds by their distances alone. Here those atoms are at most weakly bonded to each other, so those pairs are better read as contacts.", "The slab is bare and stoichiometric. A learned potential (PET-OMat) chose its cut and starting positions, from which r²SCAN relaxed it, with its middle held. A reconstruction may have been missed.", "The remaining notes are on the crystal's structure and ground state.", "r²SCAN puts Cu's and Ag's filled d levels too high, so such a compound's gap is typically 0.6 to 1.1 eV too narrow, and can close."], "structure": {"cell": {"a": 3.894, "b": 13.446, "c": 9.804}, "sites": [["Ba", "4c", 0, 0.256, 0.25], ["Cu", "4c", 0, 0.5329, 0.25], ["Sc", "4a", 0, 0, 0], ["S", "4c", 0, 0.9375, 0.25], ["S", "8f", 0, 0.3732, 0.5544]], "relaxed_in": "r²SCAN", "starting_structure": "a calculated one from the Materials Project", "slab": {"atoms": 108, "thickness_A": 17.5, "surface_cell": {"a": 9.8, "b": 13.45, "gamma": 90.0}}}, "values": {"surface_energy_J_per_m2": 0.8, "ionisation_energy_eV": 4.02, "electron_affinity_eV": 2.96, "ionisation_energy_hse06_eV": 4.52, "electron_affinity_hse06_eV": 2.75, "gap_at_face_eV": 1.06, "tensile_surface_stress_averaged_over_directions_N_per_m": 0.5, "outer_atoms_move_out_from_slab_middle_A": {"Sc": -0.45, "S": {"least": -0.05, "greatest": 0.22}, "Ba": 0.11, "Cu": -0.29}}, "ground_state": {"method": "r²SCAN", "program": "dft", "energy_above_hull_meV_per_atom": 0, "magnetic_order": "none"}, "run_times": {"this_property": ["The learned potential PET-OMat, first guess at the structure, which DFT may not use (12 atoms): 9 s on 4 vCPUs (AMD EPYC).", "The learned potential PET-OMat, screening and relaxations of candidate slabs, 3 runs (at most 128 atoms): from 41 s (1 face) to 3.8 min (14 faces) on 16 vCPUs (AMD EPYC), summing to 5.7 min.", "r²SCAN relaxation in a fixed cell, 6 runs (cell with vacuum): from 14 s (36 atoms, 5 k-points, 6 steps) to 2.2 min (108 atoms, 4 k-points, 7 steps) on 16 vCPUs (AMD EPYC), summing to 6.0 min.", "r²SCAN single point, 8 runs (cell with vacuum): from 25 s (48 atoms, 9 k-points) to 66 s (108 atoms, 9 k-points) on 16 vCPUs (AMD EPYC), summing to 5.2 min.", "r²SCAN single point, 5 runs: from 10 s (12 atoms, 81 k-points) to 38 s (36 atoms, 5 k-points, cell with vacuum) on 4 vCPUs (AMD EPYC), summing to 1.8 min.", "r²SCAN single point with band energies, 3 runs (cell with vacuum): from 90 s (72 atoms, 9 k-points, bands at 14 k-points) to 3.7 min (108 atoms, 9 k-points, bands at 12 k-points) on 16 vCPUs (AMD EPYC), summing to 7.0 min.", "r²SCAN single point with band energies, 2 runs (12 atoms, bands at 1 k-point): 11 s (81 k-points) and 11 s (48 k-points) on 4 vCPUs (AMD EPYC).", "HSE06 single point with band energies (12 atoms, 81 k-points, bands at 1 k-point): 33 s on 16 vCPUs (AMD EPYC).", "HSE06 single point, 2 runs (cell with vacuum): 21 min (36 atoms, 5 k-points) and 1.7 h (48 atoms, 4 k-points) on 16 vCPUs (AMD EPYC).", "HSE06 single point (72 atoms, 4 k-points, cell with vacuum): 69 min on 32 vCPUs (AMD EPYC).", "Together these used 77 vCPU-hours.", "These runs were for 3 cuts of its faces together."]}}